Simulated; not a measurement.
{"formula": "CsHg2AuBr8", "space_group": "P-1", "property": "orbital make-up of the electronic states", "method": {"name": "r²SCAN+rVV10, with Löwdin's projections of the states", "program": "our DFT code", "known_error": "In our tests on 61 crystals, our DFT code and VASP agreed within 0.05 eV on a centre and 1 point on a share nine times in ten, but another choice of orbitals often changes a share by 10 to 60% of itself, and typically moves a centre by 0.1 eV, or by 0.3 for an early metal's d and 0.7 for a metal's p."}, "notes": ["Our DFT code projects the states on free atoms' orbitals, made orthogonal by Löwdin's method, and our own script averages over energy, so counts and shares are approximate.", "A shell's centre is the mean energy of the middle 80% of its filled states, over all its element's atoms, and its marks are the means around their 10% and 90% points. Its count includes its share of the bonds, so a formally empty shell has one too.", "Energies are from the valence-band top, and states are counted down to −12 eV, or −17 for Cs 5p, Hg 5d and Br 4p. A shell may have gaps between its marks, so its centre is a mean and needn't be a level. Weight in a distant band can pull a mark far out, and the centre too.", "The shares of the highest filled and the lowest empty state are means over any states that are degenerate with them. Those within 0.3 eV can differ, since a flatter band nearby can outweigh that state.", "The rest of the states lies in shells that aren't named, such as most elements' outer s, or in no orbital, as between the atoms. Most metals' empty p shells aren't projected on, so their neighbours' counts and shares take in part of that weight.", "The empty d shell of Cs isn't projected on, so the other atoms' shares take in part of that weight.", "The remaining notes are on the crystal's structure and ground state.", "In our tests on compounds of Rh, Ir, Pd, Pt or Au with oxygen or a halogen, the gap in r²SCAN+rVV10 was typically 30 to 50% narrower than HSE06's, which may itself be too wide."], "caution": "The crystal's structure or ground state is in some doubt; see the notes after the results.", "values": {"filled_shells": {"Cs 5p": {"electrons_per_atom": 6.0, "centre_eV": -6.89, "lower_mark_eV": -6.9, "upper_mark_eV": -6.7}, "Hg 5d": {"electrons_per_atom": 9.9, "centre_eV": -5.78, "lower_mark_eV": -6.4, "upper_mark_eV": -4.7}, "Au 5d": {"electrons_per_atom": 9.2, "centre_eV": -3.74, "lower_mark_eV": -5.2, "upper_mark_eV": -1.2}, "Br 4p": {"electrons_per_atom": 5.4, "centre_eV": -1.52, "lower_mark_eV": -4.2, "upper_mark_eV": -0.3}}, "shares_within_0.3_eV_of_the_valence_band_top_percent": {"Br 4p": 90, "Au 5d": 6, "Hg 5d": 3, "the rest": 2}, "shares_within_0.3_eV_of_the_conduction_band_bottom_percent": {"Br 4p": 67, "Au 5d": 27, "the rest": 5}, "shares_of_the_highest_filled_state_percent": {"Br 4p": 91, "Au 5d": 6, "Hg 5d": 2, "the rest": 2}, "shares_of_the_lowest_empty_state_percent": {"Br 4p": 67, "Au 5d": 28, "the rest": 5}}, "structure": {"cell": {"a": 7.064, "b": 7.151, "c": 9.448, "alpha": 83.54, "beta": 75, "gamma": 64.19}, "sites": [["Cs", "1a", 0, 0, 0], ["Hg", "2i", 0.4451, 0.4918, 0.7138], ["Au", "1b", 0, 0, 0.5], ["Br", "2i", -0.0727, 0.7839, 0.7098], ["Br", "2i", 0.0556, 0.7278, 0.3361], ["Br", "2i", 0.3526, 0.3231, 0.9477], ["Br", "2i", 0.4913, 0.2442, 0.4657]], "relaxed_in": "r²SCAN+rVV10", "starting_structure": "a calculated one from the Alexandria database"}, "ground_state": {"method": "r²SCAN+rVV10", "program": "our DFT code", "energy_above_hull_meV_per_atom": 50, "magnetic_order": "none"}, "notes_on_the_results": {"notes": ["The highest energy at which Cs 5p holds most of the states is −6.81 eV, and the next band begins 0.25 eV above that.", "These states are calculated without spin–orbit coupling, which would split Au 5d, Br 4p, Cs 5p and Hg 5d.", "The remaining notes are on the crystal's structure and ground state.", "The crystal's relaxation moved far from the starting structure.", "The crystal's strongest bonds, judged by their lengths, formed layers before its relaxation, and now form a three-dimensional network."]}, "run_times": {"this_property": ["Our DFT code, r²SCAN+rVV10 single point with density of states (12 atoms, 48 k-points, 486-point k-mesh for the density of states): 57 s on 16 vCPUs (Intel Xeon)."]}}